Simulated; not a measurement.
{"formula": "La2ZnMnO6", "space_group": "C2/m", "property": "electronic permittivity and Born charges", "method": {"name": "HSE06 perturbation theory, with the ions held, on the structure from r²SCAN+U (U = 1.7 eV on Mn), in its magnetic order and averaged over that order's domains", "program": "dft", "known_error": "In our tests of HSE06 on 15 magnetic insulators, beside four in which it gave no value or didn't finish, the electronic permittivity was typically 6% from the measured one, and no crystal's mean error was much over 10%, except in two compounds of Eu, whose values were 20 and 51% too high."}, "notes": ["The indices and the reflectance, at normal incidence, hold well below the gap and above the vibrations, and the polarisability is by Clausius and Mossotti's relation. A single permittivity is a mean over directions, and the single index and the reflectance follow from the mean electronic permittivity. The principal indices are listed lowest first, and the birefringence is their spread.", "Tensors have x along a and y in the plane of a and b, and a Born tensor is that of the atom at its site's listed position, with a row for each direction of the field. An element's sites are numbered in the structure's order.", "The structure's stability wasn't tested in HSE06.", "The remaining notes are on the crystal's structure and ground state.", "In our tests on oxides, the gap in r²SCAN with a U missed measured ones by 0.5 eV on average, and was about as often too wide as too narrow.", "r²SCAN+U can choose the wrong magnetic order, or give one to a crystal that really has none."], "values": {"electronic_permittivity": 5.31, "refractive_index": 2.3, "principal_refractive_indices": [2.287, 2.294, 2.331], "birefringence": 0.045, "reflectance_below_the_gap": 0.156, "electronic_polarisability_Å3_per_formula_unit": 16.6, "electronic_permittivity_tensor": [[5.32, 0, -0.1], [0, 5.26, 0], [-0.1, 0, 5.35]], "born_charges_e": [{"site": "La", "mean": 4.27, "tensor": [[4.21, 0, -0.07], [0, 4.21, 0], [-0.47, 0, 4.39]]}, {"site": "Zn", "mean": 2.92, "tensor": [[2.89, 0, -0.25], [0, 2.87, 0], [0.21, 0, 3.0]]}, {"site": "Mn", "mean": 4.06, "tensor": [[4.22, 0, -0.08], [0, 3.94, 0], [0.04, 0, 4.01]]}, {"site": "O1", "mean": -2.6, "tensor": [[-2.6, 0, -0.62], [0, -1.97, 0], [-0.49, 0, -3.22]]}, {"site": "O2", "mean": -2.58, "tensor": [[-2.58, 0.5, 0.42], [0.59, -2.82, -0.3], [0.42, -0.34, -2.34]]}]}, "structure": {"cell": {"a": 9.515, "b": 5.475, "c": 5.561, "beta": 125.34}, "sites": [["La", "4i", 0.2497, 0, 0.7436], ["Zn", "2a", 0, 0, 0], ["Mn", "2d", 0, 0.5, 0.5], ["O", "4i", 0.2608, 0, 0.185], ["O", "8j", 0.0417, 0.2579, 0.3035]], "relaxed_in": "r²SCAN+U (U = 1.7 eV on Mn)", "starting_structure": "a calculated one from the Alexandria database"}, "ground_state": {"method": "r²SCAN+U", "program": "dft", "energy_above_hull_meV_per_atom": 0, "magnetic_order": "antiferromagnetic"}, "run_times": {"this_property": ["HSE06 single point (20 atoms, 24 k-points, spin-polarised): 41 s on 16 vCPUs (AMD EPYC).", "HSE06 DFPT permittivity and Born charges with their ground state (20 atoms, 24 k-points, further k-points of its own for the field's response, spin-polarised): 4.3 min on 32 vCPUs (AMD EPYC).", "Together these used 2.5 vCPU-hours."]}}